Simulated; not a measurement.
{"title": "The residual resistivity of CaSi (CrB type) with vacancies on sites of Ca, 6.2 for each 100 of all its sites, which is 12% of its Ca sites", "composition, at.%": {"Ca": 46.7, "Si": 53.3}, "the perfect crystal": "CaSi (CrB type), Cmcm (63)", "series": ["The residual resistivity of CaSi (CrB type) with vacancies on sites of Ca", "The residual resistivity of CaSi (CrB type) with defects, about 6 for each 100 of all the crystal's sites", "The residual resistivity of silicides with vacancies on sites of the other element, about 6 for each 100 of all the crystal's sites"], "method": "The Kubo–Greenwood formula, summed by our own script on the levels and velocities of plane-wave PAW DFT in VASP 6.6.1, in r²SCAN, PBEsol and LDA, all on structures that PBEsol relaxed at 400 eV on 2×2×2 k-points. Each method has one self-consistent run on each cell, on 8 other inequivalent k-points, at 400 eV, with a Gaussian smearing of 0.1 eV and the PBE PAW datasets Si and Ca_sv. The runs have no spin, and no moments were tried. A periodic cell conducts perfectly by itself, so each one's conductivity, as a mean over directions, was summed with an added scattering rate η of 0.1 to 0.5 eV (a Lorentzian's half width), and fitted to 1/(ρ + aη) + cη. The result is the cells' mean ρ, and the extrapolation is our own. The atoms are at rest, so it leaves out phonons, as well as grain boundaries, surfaces, spin–orbit coupling and localisation beyond the cell.", "structures found by": "Three supercells of different shapes each had 96 Ca and 96 Si sites. In each, 12 random Ca atoms were taken out. Each cell was shaken and relaxed on the learned potential PET-MAD, and PBEsol then relaxed its atoms and its cell. The disorder is frozen in, and wasn't annealed. We didn't calculate whether the crystal would hold so much, or would hold it in this form, so a real film may instead have other defects, clusters or a second phase.", "our tests": "We compared about 680 of our results with about 3 defects for each 100 sites, in PBEsol, with the dilute limit by another method and program, which they needn't match exactly. In hosts with ample carriers, about 530 defects with no spin gave a median of 0.99 times that limit, with four fifths between 0.78 and 1.22 times, and all between 0.3 and 2.5. Another 70 weak scatterers, whose limit is under 5 µΩ·cm, gave 0.8 to 2.3 times, and 34 that were run with spin 0.2 to 1.9. In semimetals and other hosts with few carriers, 46 gave 0.1 to 3.3 times. That leaves out the cases that we call unresolved and ten whose guests lay in another place, and no larger amount was compared. The functionals share these errors, so their spread is no bound on them.", "lab check": "This method narrowly passed its lab check on crystals. r²SCAN (or PBEsol, for three with moments) was off by a factor of 1.32 on average, where our limit for passing is 1.35, against the measured residual resistivities of 21 crystals with 2 to 26% of vacancies or solutes. It gave 0.6 to 1.3 times the measured value, but 3.5 times for one nitride whose perfect crystal is unstable. It put in the right order all ten pairs that differ only in amount, and whose measured values differ by over 20%. None had interstitials or exchanged atoms, and none was of NiAl, TiN, Ru, Mo, Rh or Ir.", "doubts": ["Some of these results are doubtful; see the notes after them."], "results": {"r²SCAN": {"the residual resistivity, in µΩ·cm": 226, "the same from each cell alone, µΩ·cm": [169, 227, 282], "the same from η of 0.2 to 0.6 eV, µΩ·cm": 253, "the same for the perfect crystal, which should give zero, µΩ·cm": 3.5, "states at the Fermi level, per eV and atom": 0.24, "the perfect crystal's states there": 0.36}, "PBEsol": {"the residual resistivity, in µΩ·cm": 176, "the same from each cell alone, µΩ·cm": [161, 161, 206], "the same from η of 0.2 to 0.6 eV, µΩ·cm": 202, "the same for the perfect crystal, which should give zero, µΩ·cm": 3.3, "states at the Fermi level, per eV and atom": 0.32, "the perfect crystal's states there": 0.46}, "LDA": {"the residual resistivity, in µΩ·cm": 178, "the same from each cell alone, µΩ·cm": [163, 164, 208], "the same from η of 0.2 to 0.6 eV, µΩ·cm": 206, "the same for the perfect crystal, which should give zero, µΩ·cm": 3.4, "states at the Fermi level, per eV and atom": 0.32, "the perfect crystal's states there": 0.47}}, "the methods' range, as % of their mean": 26, "the resistivity over the number of defects for each 100 of all the sites, µΩ·cm": {"r²SCAN": 36, "PBEsol": 28, "LDA": 28}, "each element's rough share of the states at the Fermi level within the atoms' spheres, in r²SCAN, %": {"Ca": 55, "Si": 45}, "the relaxed cells, in PBEsol": {"density, g/cm³": 2.29, "the perfect crystal's density, g/cm³": 2.45, "swelling over the perfect crystal with as many sites, % by volume (unsure by 0.5 points or more)": -0.5, "the largest principal strain of any cell against the perfect crystal, at equal volumes, % (unsure by up to 2 points)": 0.8, "rms move of the atoms from their sites, Å": 0.12, "shortest and typical distance from an atom of the first element to the nearest of the second, Å": {"Ca–Ca": [3.46, 3.54], "Ca–Si": [2.88, 3.02], "Si–Si": [2.32, 2.4]}}, "the first cell": {"vectors, Å": [[-4.499, -10.638, -11.518], [-4.499, -10.653, 11.533], [-15.742, 5.321, -0.003]], "atoms, Å": [["Si", -13.53, -4.59, -8.61], ["Si", -18.02, -16.64, 0.97], ["Si", -15.73, -9.84, -0.99], ["Si", -15.72, -11.32, -2.9], ["Si", -15.72, -9.87, 2.91], ["Si", -15.73, -11.28, 0.96], ["Si", -15.7, -9.96, 6.75], ["Si", -15.71, -11.36, 4.81], ["Si", -13.43, -4.7, -4.77], ["Si", -13.51, -6.1, -6.73], ["Si", -13.45, -4.65, -0.95], ["Si", -13.42, -6.12, -2.85], ["Si", -13.51, -4.65, 2.9], ["Si", -13.49, -6.09, 0.98], ["Si", -13.57, -4.73, 6.75], ["Si", -13.55, -6.13, 4.81], ["Si", -17.97, -15.27, -0.98], ["Si", -13.47, -6.15, 8.68], ["Si", -11.31, 0.54, -0.99], ["Si", -11.29, -0.82, -2.94], ["Si", -11.26, 0.77, 2.83], ["Si", -11.32, -0.79, 0.98], ["Si", -15.68, -9.84, -4.8], ["Si", -15.69, -11.26, -6.75], ["Si", -13.49, -15.24, 2.92], ["Si", -13.46, -16.67, 0.98], ["Si", -11.26, -9.95, -4.82], ["Si", -11.29, -11.34, -6.79], ["Si", -11.26, -9.99, -0.96], ["Si", -11.25, -11.43, -2.9], ["Si", -11.25, -9.96, 2.9], ["Si", -11.26, -11.44, 0.97], ["Si", -11.22, -9.91, 6.74], ["Si", -11.22, -11.41, 4.83], ["Si", -6.7, 0.84, -0.96], ["Si", -11.21, -11.33, 8.69], ["Si", -9.0, -4.62, -4.77], ["Si", -8.99, -6.07, -6.72], ["Si", -9.03, -4.74, -0.94], ["Si", -9.0, -6.14, -2.88], ["Si", -8.95, -4.65, 2.85], ["Si", -9.04, -6.16, 0.99], ["Si", -8.95, -4.59, 6.67], ["Si", -8.92, -6.05, 4.77], ["Si", -13.49, -15.23, -0.98], ["Si", -13.47, -16.67, -2.91], ["Si", -11.33, -9.81, -8.67], ["Si", -6.79, -0.59, 0.94], ["Si", -9.01, -15.25, -0.95], ["Si", -9.0, -16.69, -2.88], ["Si", -9.02, -15.26, 2.92], ["Si", -9.04, -16.68, 0.98], ["Si", -4.54, -4.59, -4.77], ["Si", -4.52, -6.06, -6.69], ["Si", -6.75, -9.92, -4.79], ["Si", -6.7, -11.36, -6.72], ["Si", -6.8, -9.88, -0.97], ["Si", -6.77, -11.38, -2.87], ["Si", -6.79, -9.88, 2.91], ["Si", -6.8, -11.27, 0.97], ["Si", -6.75, -9.88, 6.72], ["Si", -6.77, -11.37, 4.81], ["Si", -6.75, -9.84, 10.61], ["Si", -6.77, -11.28, 8.69], ["Si", -4.49, -4.57, -0.96], ["Si", -4.55, -6.02, -2.85], ["Si", -4.41, -4.66, 2.87], ["Si", -4.42, -6.03, 0.91], ["Si", -8.99, -15.25, -4.83], ["Si", -4.47, -6.11, 4.79], ["Si", -6.68, -9.89, -8.62], ["Si", -2.23, -0.67, 0.97], ["Si", -20.18, -9.94, -0.96], ["Si", -20.26, -11.39, -2.87], ["Si", -20.19, -9.92, 2.89], ["Si", -20.16, -11.39, 0.97], ["Si", -20.25, -9.86, 6.71], ["Si", -20.26, -11.35, 4.82], ["Si", -18.03, -4.59, -4.75], ["Si", -17.98, -6.03, -6.69], ["Si", -18.01, -4.62, -0.94], ["Si", -18.07, -6.07, -2.85], ["Si", -17.96, -4.64, 2.9], ["Si", -17.96, -6.07, 0.96], ["Si", -18.01, -4.61, 6.73], ["Si", -18.01, -6.09, 4.82], ["Si", -22.55, -15.2, -0.95], ["Si", -18.03, -6.05, 8.67], ["Si", -15.7, 0.8, -0.92], ["Si", -15.81, -0.52, -2.88], ["Si", -15.73, 0.73, 2.86], ["Si", -15.72, -0.73, 0.95], ["Si", -20.3, -9.93, -4.8], ["Si", -15.78, -0.73, 4.78], ["Si", -17.97, -4.54, -8.61], ["Si", -18.02, -5.98, -10.56], ["Ca", -17.92, -12.17, 2.87], ["Ca", -9.12, 1.52, 0.83], ["Ca", -15.73, -6.73, -1.03], ["Ca", -15.8, -14.42, -3.01], ["Ca", -15.75, -6.83, 2.9], ["Ca", -15.78, -6.87, 6.78], ["Ca", -11.3, -3.8, -6.66], ["Ca", -13.49, -9.13, -6.76], ["Ca", -13.61, -1.57, -1.09], ["Ca", -13.47, -9.17, -2.88], ["Ca", -13.43, -1.56, 2.99], ["Ca", -13.47, -9.17, 0.97], ["Ca", -13.47, -9.18, 4.83], ["Ca", -17.91, -12.18, -0.95], ["Ca", -13.52, -9.24, 8.75], ["Ca", -11.22, -3.84, -2.86], ["Ca", -15.76, -6.78, -8.65], ["Ca", -11.2, -3.84, 0.96], ["Ca", -15.75, -6.71, -4.71], ["Ca", -13.56, -12.18, 2.87], ["Ca", -8.99, -9.18, -10.49], ["Ca", -11.22, -6.85, -4.83], ["Ca", -6.65, -3.79, 4.64], ["Ca", -11.25, -6.87, -0.93], ["Ca", -11.25, -14.48, -2.9], ["Ca", -11.25, -6.75, 2.96], ["Ca", -11.25, -14.52, 0.98], ["Ca", -11.23, -6.73, 6.67], ["Ca", -11.25, -14.49, 4.84], ["Ca", -15.72, -17.33, -0.91], ["Ca", -6.84, -3.78, -2.72], ["Ca", -13.47, -12.14, 6.78], ["Ca", -9.01, -9.26, -6.8], ["Ca", -9.02, -9.2, -2.89], ["Ca", -9.0, -1.55, 2.78], ["Ca", -9.04, -9.2, 0.98], ["Ca", -13.54, -12.16, -4.9], ["Ca", -9.0, -9.15, 4.8], ["Ca", -13.57, -12.18, -0.94], ["Ca", -9.0, -9.13, 8.66], ["Ca", -11.26, -6.7, -8.71], ["Ca", -8.96, -12.19, -0.92], ["Ca", -4.51, -9.14, 8.64], ["Ca", -8.95, -12.18, 2.86], ["Ca", -8.99, -19.76, 0.99], ["Ca", -8.95, -12.18, 6.83], ["Ca", -4.47, -9.13, -6.68], ["Ca", -6.76, -6.82, -4.76], ["Ca", -6.78, -14.45, -6.77], ["Ca", -6.71, -6.79, -0.87], ["Ca", -6.75, -14.48, -2.85], ["Ca", -6.66, -6.8, 2.78], ["Ca", -6.73, -6.8, 6.67], ["Ca", -6.76, -14.47, 4.82], ["Ca", -11.26, -17.43, -0.95], ["Ca", -4.52, -1.51, -0.87], ["Ca", -4.53, -9.15, -2.8], ["Ca", -9.0, -12.14, -4.87], ["Ca", -4.5, -9.18, 4.77], ["Ca", -11.25, -17.46, 2.9], ["Ca", -2.27, -3.79, 0.96], ["Ca", -20.31, -6.78, -0.86], ["Ca", -15.71, -3.91, 8.67], ["Ca", -20.29, -6.77, 2.81], ["Ca", -20.25, -14.55, 0.92], ["Ca", -20.3, -6.84, 6.78], ["Ca", -15.67, -3.76, -6.57], ["Ca", -17.97, -1.4, -4.71], ["Ca", -17.99, -9.24, -6.66], ["Ca", -17.95, -1.49, -1.02], ["Ca", -18.0, -9.24, -2.94], ["Ca", -18.0, -1.56, 2.81], ["Ca", -17.97, -9.16, 0.96], ["Ca", -17.99, -1.49, 6.72], ["Ca", -17.98, -9.25, 4.87], ["Ca", -22.48, -12.04, -0.89], ["Ca", -13.45, 1.46, -2.88], ["Ca", -15.8, 3.86, -0.98], ["Ca", -20.2, -6.78, -8.66], ["Ca", -15.72, -3.87, 0.95], ["Ca", -20.25, -6.82, -4.78], ["Ca", -15.7, -3.84, 4.86], ["Ca", -22.46, -12.03, 2.85], ["Ca", -13.43, 1.53, 0.9]]}, "notes_on_the_results": {"doubts": ["The perfect crystal has few or slow carriers, which so few k-points sample poorly, so with few or weak defects the value may be off severalfold."]}, "run_times": ["relaxations with the learned potential PET-MAD, and not DFT, 4 runs (180 to 192 atoms): 21 to 1,050 s each on 4 vCPUs (AMD EPYC, Intel Xeon).", "PBEsol relaxation, in VASP, 7 runs (180 to 192 atoms): 641 to 6,050 s each on 32 vCPUs (AMD EPYC, Intel Xeon).", "r²SCAN single point with optical matrix elements, in VASP, 6 runs (180 to 192 atoms): 1,795 to 3,700 s each on 32 vCPUs (AMD EPYC, Intel Xeon).", "PBEsol single point with optical matrix elements, in VASP, 6 runs (180 to 192 atoms): 2,099 to 2,562 s each on 32 vCPUs (AMD EPYC).", "LDA single point with optical matrix elements, in VASP, 6 runs (180 to 192 atoms): 1,109 to 2,145 s each on 32 vCPUs (AMD EPYC, Intel Xeon)."]}